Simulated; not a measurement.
{"formula": "C5H3Cl2HgI2N", "space_group": "C2/c", "property": "spin–orbit splittings at the band edges", "method": {"name": "r²SCAN with spin–orbit coupling", "program": "dft", "known_error": "In our tests on 11 semiconductors with no atom heavier than tellurium, r²SCAN's split-off energies were typically 5% under the measured ones (in Carrier and Wei, arXiv:cond-mat/0403409), while its gaps are usually too narrow, and its spin splittings have had only one test against measurement (Sakano et al., arXiv:1205.3005)."}, "notes": ["The bands, and so the gap, were made self-consistent with spin–orbit coupling, with no atom moved.", "The crystal has an inversion, which with time reversal keeps every level twofold, so no band's spins are split.", "Coordinates of k are in the reciprocal axes of the conventional cell.", "The remaining notes are on the crystal's structure and ground state.", "The gap in r²SCAN+rVV10 is typically 20 to 30% too narrow, by our tests."], "values": {"r²SCAN_gap_without_the_coupling_eV": 2.46, "r²SCAN_gap_with_the_coupling_eV": 2.36, "valence_top_at": "Γ", "conduction_bottom_at": "zone-boundary point k = (0.5, 0.5, −0.5)", "valence_spin_splitting_meV": 0, "valence_spin_splitting_coefficient_α_eV_Å": 0, "conduction_spin_splitting_meV": 0, "conduction_spin_splitting_coefficient_α_eV_Å": 0}, "structure": {"cell": {"a": 29.862, "b": 4.262, "c": 18.476, "beta": 114.86}, "sites": [["Hg", "8f", 0.1057, 0.1071, 0.4778], ["C", "8f", 0.0954, 0.0607, 0.1503], ["C", "8f", 0.1067, 0.0766, 0.2313], ["C", "8f", 0.1486, 0.0706, 0.7863], ["C", "8f", 0.1638, 0.2489, 0.675], ["C", "8f", 0.1774, 0.2351, 0.7567], ["N", "8f", 0.1237, 0.1006, 0.6239], ["H", "8f", 0.0632, 0.1785, 0.1062], ["H", "8f", 0.1586, 0.0577, 0.8497], ["H", "8f", 0.1855, 0.3796, 0.6505], ["I", "8f", 0.0307, 0.2993, 0.9234], ["I", "8f", 0.1837, 0.4413, 0.4898], ["Cl", "8f", 0.0682, 0.2781, 0.263], ["Cl", "8f", 0.2304, 0.4222, 0.8209]], "relaxed_in": "r²SCAN+rVV10", "starting_structure": "a measured one from the Crystallography Open Database"}, "ground_state": {"method": "r²SCAN+rVV10", "program": "dft", "energy_above_hull_meV_per_atom": 257, "magnetic_order": "none"}, "notes_on_the_results": {"notes": ["Without the coupling, neither edge is a threefold level that lies clear of the other bands, so no split-off energy is given."]}, "run_times": {"this_property": ["r²SCAN single point, 2 runs (56 atoms): 13 s (12 k-points) and 19 s (45 k-points) on 16 vCPUs (AMD EPYC).", "r²SCAN single point with band energies, 2 runs (56 atoms, 12 k-points): 18 s (bands at 20 k-points) and 29 s (bands at 34 k-points) on 16 vCPUs (AMD EPYC).", "r²SCAN+SOC single point with band energies (56 atoms, 12 k-points, with a search for the band edges over many further k-points): 63 s on 16 vCPUs (Intel Xeon).", "Together these used 38 vCPU-minutes."]}}